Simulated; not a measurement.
{"formula": "SrSn2Ge2", "space_group": "P-3m1", "property": "electric field gradients and quadrupole couplings", "method": {"name": "r²SCAN", "program": "dft", "known_error": "In our tests on 74 crystals, 83 quadrupole couplings of various elements lay typically 10% from the measured ones, and within 25% four times in five, though small ones can be far off."}, "notes": ["The gradients are for atoms at rest. Vzz is the tensor's principal value of largest size. A coupling is the size of eQVzz/h, for the isotope's tabulated quadrupole moment Q (Stone, IAEA, INDC(NDS)-0833, 2021).", "Spin–orbit coupling is left out, which can move the gradients at and beside Sn. In our tests it moved some heavy elements' by next to nothing, and Bi's in Bi₂Se₃ by over half."], "caution": "Some of these results are doubtful; see the notes after them.", "structure": {"cell": {"a": 4.825, "c": 6.972}, "sites": [["Sr", "1a", 0, 0, 0], ["Sn", "2d", "1/3", "2/3", 0.3533], ["Ge", "2d", "1/3", "2/3", 0.7438]], "relaxed_in": "r²SCAN", "starting_structure": "a calculated one from the Alexandria database"}, "values": {"sites": {"Sr": {"Vzz_1e21_V_per_m2": 0.44, "asymmetry": 0.0, "isotope": "87Sr", "quadrupole_coupling_size_MHz": 3.27, "highest_NQR_line_MHz": 0.545}, "Sn": {"Vzz_1e21_V_per_m2": -4.81, "asymmetry": 0.0}, "Ge": {"Vzz_1e21_V_per_m2": -6.17, "asymmetry": 0.0, "Vzz_axis": "along c (towards a neighbouring Sn)", "isotope": "73Ge", "quadrupole_coupling_size_MHz": 29.3, "highest_NQR_line_MHz": 4.88}}}, "ground_state": {"method": "r²SCAN", "program": "dft", "energy_above_hull_meV_per_atom": 105, "magnetic_order": "none"}, "notes_on_the_results": {"notes": ["By Löwdin's projections, Ge's p orbital along the axis of Vzz holds 1.03 electrons, and the two across it 0.94 each on average. These counts move charge from anions to cations, so they compare only between sites with like neighbours, and to about 0.03 electron. In our tests an imbalance of under 0.2 electron followed the gradient poorly.", "At Sr and Sn, a coarser mesh of k-points may change the gradient by up to a quarter, or by 0.04 × 10²¹ V/m² where it is small."]}, "run_times": {"this_property": ["r²SCAN single point with electric field gradients (5 atoms, 3,468 k-points): 9 s on 16 vCPUs (AMD EPYC).", "r²SCAN single point with electric field gradients (5 atoms, 1,521 k-points): 14 s on 4 vCPUs (AMD EPYC).", "r²SCAN single point (5 atoms, 700 k-points): 12 s on 4 vCPUs (AMD EPYC).", "Together these used 4.1 vCPU-minutes."]}}